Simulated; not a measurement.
{"formula": "Sr4Nb2O9", "space_group": "P1", "property": "Bader charges", "method": {"name": "r²SCAN, with Bader's analysis of the density", "program": "our DFT code", "known_error": "In our tests on over 100 crystals, our DFT code's and VASP's mean charges of an element differed by 0.01 e in the median, and by about 0.3 e at most, in perchlorates, where our DFT code's match a calculation with all the electrons."}, "notes": ["Sites are numbered by element in the order of the structure's list, and are given only where an element's atoms differ by 0.05 e or more.", "A Bader charge is not an oxidation state: in a salt it's usually smaller, and in an alloy it also counts how the atoms share the space.", "Our own script averages the atoms' charges, and gives any maximum of the density on a bond between two like atoms of a non-metal or metalloid to those atoms.", "The remaining notes are on the crystal's structure and ground state.", "In a wide-gap oxide of Ti, V, Nb, Ta, Mo or W, the gap in r²SCAN is typically 0 to 15% below the measured edge of absorption, by our tests."], "caution": "The crystal's structure or ground state is in some doubt; see the notes after the results.", "values": {"mean_charges_e": {"Sr": 1.62, "Nb": 2.71, "O": -1.32}, "charges_of_unlike_sites_e": {"Sr1": 1.61, "Sr2": 1.64, "Sr3": 1.62, "Sr4": 1.63, "Sr5": 1.61, "Sr6": 1.59, "Sr7": 1.66, "Sr8": 1.61, "Nb1": 2.69, "Nb2": 2.82, "Nb3": 2.63, "Nb4": 2.69, "O1": -1.3, "O2": -1.41, "O3": -1.25, "O4": -1.38, "O5": -1.19, "O6": -1.28, "O7": -1.42, "O8": -1.31, "O9": -1.33, "O10": -1.37, "O11": -1.31, "O12": -1.41, "O13": -1.26, "O14": -1.28, "O15": -1.34, "O16": -1.28, "O17": -1.32, "O18": -1.33}, "mean_basin_volumes_Å3": {"Sr": 17.4, "Nb": 10.7, "O": 16.8}}, "structure": {"cell": {"a": 5.977, "b": 6.058, "c": 15.196, "alpha": 94.51, "beta": 93.47, "gamma": 117.42}, "sites": [["Sr", "1a", 0, 0, 0], ["Sr", "1a", -0.0051, 0.0394, 0.5217], ["Sr", "1a", 0.2112, 0.5609, 0.7383], ["Sr", "1a", 0.3313, 0.6121, 0.1759], ["Sr", "1a", 0.6115, 0.3361, 0.8935], ["Sr", "1a", 0.6446, 0.2631, 0.1214], ["Sr", "1a", 0.7285, 0.3522, 0.371], ["Sr", "1a", 0.8878, 0.9057, 0.7697], ["Nb", "1a", 0.0441, -0.0316, 0.2615], ["Nb", "1a", 0.2585, 0.5906, 0.9561], ["Nb", "1a", 0.3401, 0.711, 0.4508], ["Nb", "1a", 0.5269, 0.1444, 0.6616], ["O", "1a", -0.0167, 0.1461, 0.1767], ["O", "1a", -0.0676, 0.3776, 0.011], ["O", "1a", -0.0006, 0.1155, 0.3638], ["O", "1a", 0.0607, 0.6934, 0.8742], ["O", "1a", 0.0921, 0.4877, 0.5076], ["O", "1a", 0.1665, 0.6853, 0.3416], ["O", "1a", 0.1566, 0.2788, 0.8658], ["O", "1a", 0.176, 0.9099, 0.6453], ["O", "1a", 0.3897, 0.0661, 0.2485], ["O", "1a", 0.3318, 0.858, 0.0517], ["O", "1a", 0.47, 0.0434, 0.5088], ["O", "1a", 0.4084, 0.4232, 0.0374], ["O", "1a", 0.5412, 0.0208, 0.7686], ["O", "1a", 0.5601, 0.4585, 0.6984], ["O", "1a", 0.5762, 0.7403, 0.9034], ["O", "1a", 0.6138, 0.6477, 0.447], ["O", "1a", 0.7682, 0.6444, 0.2291], ["O", "1a", 0.8542, 0.1709, 0.6493]], "relaxed_in": "r²SCAN", "starting_structure": "a calculated one from the Materials Project"}, "ground_state": {"method": "r²SCAN", "program": "our DFT code", "energy_above_hull_meV_per_atom": 87, "magnetic_order": "none"}, "notes_on_the_results": {"notes": ["The remaining notes are on the crystal's structure and ground state.", "The crystal's relaxation moved far from the starting structure.", "The crystal lies 87 meV per atom above another structure of this formula, one from the Materials Project in space group P6_3/m."]}, "run_times": {"this_property": ["Our DFT code, r²SCAN single point with Bader charges (30 atoms, 96 k-points): 51 s on 16 vCPUs (AMD EPYC)."]}}